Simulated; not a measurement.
{"material": "Im-3m Cr(100) on Fm-3m NiO(100)", "family": "metals on semiconductors and insulators", "design": {"substrate": "NiO", "film": "Cr", "fit": 1}, "method": "One abrupt interface between two stoichiometric slabs in vacuum, at 0 K, with the film strained to the substrate. Indices are on the axes of each space group's standard setting. Each crystal was relaxed beforehand in r²SCAN+rVV10 in VASP. The learned potential PET-MAD ranked its faces and endings, and with D3 chose the arrangement, and but for magnetic metals and some other magnets set the film's thinning and inner displacements and each slab's far face, which DFT holds as they are. r²SCAN+rVV10 in our DFT code (PAW, 480 eV, dipole correction) relaxed up to 6 Å on each side of the interface, and the same atoms of each slab alone, for up to three pairs of endings. The values are those of the pair with the highest work of separation less the cost of its two cuts, which is the potential's less what the bare slabs gain in DFT. Band edges are those of the unstrained bulk crystals in HSE06, plus any spin–orbit shift from r²SCAN in VASP, lined up by the atoms' potentials in each slab's middle, and followed to the interface along any field there.", "check_against_measurements": {"summary": "The barriers were compared with published measurements on 249 pairs, whatever face was measured and with a pair's two barriers related by its measured gap, and were 0.45 eV off for electrons and 0.53 for holes (root mean square), with the largest misses on wide gaps. Their differences between two substrates under one metal beat predicting none, though for electrons only narrowly without the gaps of over 5 eV, but those between two metals on one substrate didn't: they were 0.44 eV off against 0.38, though 70% of those measured at 0.2 eV or more had the right sign. The works were compared with those of 62 pairs, mostly from liquid drops on ceramics or glass and then raised by 28% (the median by which the solid metals' calculated surface energies exceed their liquids' measured surface tensions), and were 0.76 J/m² too high on average, most of all on nitrides, SiC and diamond, and their differences were worse than predicting none (1.04 against 0.54 J/m²). The dipole is unchecked. Where two metals' barriers were calculated to differ by 0.65 eV or more, the measured difference was typically a third of that, so a ranking of metals is the calculation's, and may not hold in real contacts. The 25 electron barriers that were calculated at 0.6 eV or less, with 1.5 eV or more for holes, were 0.5 eV too low on average. About a fifth of the library was added after this comparison: most of its magnets, ordered alloys and semimetals, every crystal of over 24 atoms, and those with Pr, Nd or a noble gas. Eleven electron barriers with those metals, seven of them Cr's, were then 0.77 eV off, or 0.43 without Cr on BN, which was 2.2 eV too low. Three more were stopped unfinished.", "properties": {"electron barrier": {"bar": "missed, with an error in a change of substrate of 0.63 eV, against a bar of 0.40 and 1.31 for predicting no change", "least_change_taken_as_resolved": "0.65 eV"}, "hole barrier": {"bar": "missed, with an error in a change of substrate of 0.80 eV, against a bar of 0.40 and 1.71 for predicting no change", "least_change_taken_as_resolved": "0.8 eV"}}, "failed": {"a barrier's change between two metals on one substrate": "an error of 0.44 eV, against a bar of 0.40 and 0.38 for predicting no change", "work of separation": "an error in a change of 1.04 J/m², against a bar of 0.45 and 0.54 for predicting no change"}}, "known_limit": "Against measurements of liquid metals on crystals with a gap, this method's works of separation did worse than predicting no change. They are those of ideal, clean faces, and can be many times the measured ones, above all on diamond, SiC and nitrides. Our DFT code often warns that a k-mesh, which is shifted off Γ, lacks the crystal's symmetry. For 107 bulk crystals with that warning, the HSE06 gaps were within 0.1 eV of VASP's. Its effect on the slabs is untested.", "warnings": ["r²SCAN makes chromium's moments several times too large, and its real order is a spin-density wave, so these values needn't be real chromium's.", "HSE06 can miss a magnet's gap by over 1 eV. It makes those of iron(III)'s and chromium(III)'s oxides too wide, and those of manganese(II)'s compounds too narrow.", "Only one relative direction of the two magnets' spins was tried.", "Chromium's calculated lattice constant is 2.3% over the measured one, so the strains aren't real chromium's.", "Nothing tests how far the two crystals would react in time, or whether this interface could be grown. Other faces, endings or oxygen contents can give very different values."], "substrate": {"formula": "NiO", "space_group": "Fm-3m", "lattice_lengths_A": [4.149, 4.149, 4.149], "face": "(100)", "cells_in_the_ending": 1, "outer_planes_before_relaxing": "Ni₂O₂, Ni₂O₂ at 2.1 Å", "on_the_relaxed_bare_face": "each element's outermost atom lies at a depth of 0.0 Å for O and 0.0 Å for Ni", "space_group_note": "The group is that without the spins. The cell was relaxed in a magnetic order of lower symmetry.", "hse06_gap_eV": 4.63, "r2scan_rvv10_gap_without_spin_orbit_coupling_eV": 2.4, "spin_orbit_coupling_included": false, "bare_ionisation_energy_eV": 6.06, "bare_electron_affinity_eV": 1.44}, "film": {"formula": "Cr", "space_group": "Im-3m", "lattice_lengths_A": [2.951, 2.951, 2.951], "face": "(100)", "cells_in_the_ending": 1, "outer_planes_before_relaxing": "Cr, Cr at 1.5 Å, Cr at 3.0 Å", "space_group_note": "The group is that without the spins. The cell was relaxed in a magnetic order of lower symmetry.", "note": "The lattice lengths are the unstrained crystal's, and the bare levels the strained film's.", "bare_work_function_eV": 3.82}, "fit": "2 cells of Cr(100) on 1 of NiO(100), with [010] along [011], in 17.2 Å² and 52 atoms; the film is strained by −0.5% and −0.7% in the plane and +0.6% along its normal", "values": {"electron_barrier_eV": 1.59, "hole_barrier_eV": 3.04, "work_of_separation_J_per_m2": 3.74, "shortest_distance_across_A": 1.96, "interface_dipole_eV": 0.8}, "standard_errors": {}, "definitions": {"electron_barrier_eV": "The substrate's conduction edge less the Fermi level.", "hole_barrier_eV": "The Fermi level less the substrate's valence edge.", "work_of_separation_J_per_m2": "The energy to part the interface into two relaxed slabs, with the film still strained.", "shortest_distance_across_A": "The shortest distance between an atom of the substrate and one of the film.", "interface_dipole_eV": "How far joining raises the film's levels against the substrate's, from where a common vacuum level puts them."}, "search": ["the learned potential PET-MAD, with D3's dispersion, relaxed 32 placings, and has a work of separation of 2.60 J/m² for this one", "NiO ends, before relaxing and in one cell of its face, in Ni₂O₂, Ni₂O₂ at 2.1 Å", "Cr ends, before relaxing and in one cell of its face, in Cr, Cr at 1.5 Å, Cr at 3.0 Å", "the potential has no spin, and was given Mg in place of Ni and V in place of Cr", "in the search, magnetic Cr kept its bulk's structure throughout"], "other_endings": [], "bonding": "shortest distance across 1.96 Å (Cr–O, the film's atom first); contacts within 1.17 times their covalent radii and 0.7 Å of both atoms' shortest: Cr–O 11.6 per nm² at 1.96 Å", "magnetism": ["bulk NiO is antiferromagnetic, with 1.6 µB on Ni, which came lowest from 3 collinear starts in VASP's r²SCAN before it was relaxed, by 170 meV for each magnetic atom; longer and non-collinear orders weren't tried, and the real crystal's may differ", "in our DFT code's spheres, which differ from VASP's, its magnetic atoms nearest the interface have 1.3 to 1.4 µB on Ni, against 1.6 µB on Ni at the bare face; inside the slab they have 1.6 µB on Ni", "NiO's cells are counted as magnetic ones, and its slab's moments needn't cancel", "bulk Cr is antiferromagnetic, with 2.7 µB on Cr, which came lowest from 3 collinear starts in VASP's r²SCAN before it was relaxed, by 293 meV for each magnetic atom; longer and non-collinear orders weren't tried, and the real crystal's may differ", "in our DFT code's spheres, which differ from VASP's, its magnetic atoms nearest the interface have 2.4 µB on Cr, against 3.3 µB on Cr at the bare face; inside the slab they have 2.5 µB on Cr", "Cr's cells are counted as magnetic ones, and its slab's moments needn't cancel", "with spins started as in the bulk, the joined cell has −0.5 µB, and its parts 0.0"], "moments_of_the_structures_atoms_bohr_magnetons": [1.56, 0.06, -1.56, -0.06, 1.58, -0.03, -1.58, 0.03, 1.57, 0.0, -1.57, -0.0, 1.57, 0.0, -1.57, -0.0, 1.57, 0.0, -1.57, -0.0, 1.57, 0.0, -1.57, -0.0, 1.57, 0.0, -1.57, -0.0, 1.58, -0.01, -1.57, -0.0, 1.41, -0.01, -1.34, 0.06, -3.27, 2.64, -2.45, 2.48, -2.42, 2.49, -2.34, 2.36, -3.26, 2.64, -2.45, 2.48, -2.43, 2.49, -2.39, 2.38], "structure": {"cell_A": [[2.936, 0.0, 0.0], [0.0, 5.862, 0.0], [0.0, 0.0, 43.2]], "symbols": "Ni O Ni O Ni O Ni O Ni O Ni O Ni O Ni O Ni O Ni O Ni O Ni O Ni O Ni O Ni O Ni O Ni O Ni O Cr Cr Cr Cr Cr Cr Cr Cr Cr Cr Cr Cr Cr Cr Cr Cr", "substrate_atoms": 36, "positions_from_the_learned_potential_A": [[2.93, 5.84, 7.0], [1.47, 1.44, 6.99], [2.93, 2.91, 7.01], [1.47, 4.37, 6.99], [1.47, 1.44, 9.1], [2.93, 2.91, 9.12], [1.47, 4.37, 9.1], [2.93, 5.84, 9.12], [2.94, 2.91, 11.21], [1.47, 4.37, 11.22], [2.94, 5.84, 11.21], [1.47, 1.44, 11.22], [1.47, 4.37, 13.32], [0.0, 5.84, 13.32], [1.47, 1.44, 13.32], [0.0, 2.91, 13.32], [0.0, 5.84, 15.39], [1.47, 1.45, 15.39], [0.0, 2.91, 15.39], [1.47, 4.38, 15.39], [1.47, 1.45, 17.46], [0.0, 2.92, 17.46], [1.47, 4.38, 17.46], [0.0, 5.85, 17.46], [0.0, 2.92, 19.56], [1.47, 4.38, 19.56], [0.0, 5.85, 19.56], [1.47, 1.45, 19.56], [1.47, 4.38, 21.66], [0.0, 5.85, 21.67], [1.47, 1.45, 21.66], [0.0, 2.92, 21.67], [0.0, 5.85, 23.81], [1.47, 1.45, 23.73], [0.0, 2.92, 23.81], [1.47, 4.38, 23.73], [0.01, 5.85, 36.21], [1.47, 1.45, 34.72], [0.01, 5.85, 33.24], [1.47, 1.45, 31.75], [0.01, 5.85, 30.27], [1.47, 1.45, 28.78], [0.01, 5.85, 27.3], [1.47, 1.45, 25.82], [0.01, 2.91, 36.21], [1.47, 4.38, 34.72], [0.01, 2.91, 33.24], [1.47, 4.38, 31.75], [0.01, 2.91, 30.27], [1.47, 4.38, 28.78], [0.01, 2.91, 27.3], [1.47, 4.38, 25.82]], "relaxed_positions_A": [[2.93, 5.84, 7.0], [1.47, 1.44, 6.99], [2.93, 2.91, 7.01], [1.47, 4.37, 6.99], [1.47, 1.44, 9.1], [2.93, 2.91, 9.12], [1.47, 4.37, 9.1], [2.93, 5.84, 9.12], [2.94, 2.91, 11.21], [1.47, 4.37, 11.22], [2.94, 5.84, 11.21], [1.47, 1.44, 11.22], [1.47, 4.37, 13.32], [0.0, 5.84, 13.32], [1.47, 1.44, 13.32], [0.0, 2.91, 13.32], [0.0, 5.84, 15.39], [1.47, 1.45, 15.39], [0.0, 2.91, 15.39], [1.47, 4.38, 15.39], [1.47, 1.45, 17.46], [0.0, 2.92, 17.46], [1.47, 4.38, 17.46], [0.0, 5.85, 17.46], [0.0, 2.92, 19.54], [1.47, 4.39, 19.54], [0.0, 5.85, 19.54], [1.47, 1.46, 19.54], [1.47, 4.41, 21.6], [0.0, 5.86, 21.62], [1.47, 1.46, 21.6], [0.0, 2.93, 21.61], [0.0, 5.87, 23.83], [1.47, 1.48, 23.66], [0.0, 2.93, 23.72], [1.47, 4.4, 23.65], [0.0, 5.86, 35.92], [1.47, 1.46, 34.44], [0.0, 5.86, 32.95], [1.47, 1.46, 31.47], [0.0, 5.86, 29.99], [1.47, 1.46, 28.52], [0.0, 5.86, 27.0], [1.47, 1.47, 25.61], [0.0, 2.93, 35.92], [1.47, 4.39, 34.44], [0.0, 2.93, 32.95], [1.47, 4.39, 31.47], [0.0, 2.93, 30.0], [1.47, 4.4, 28.52], [0.0, 2.93, 27.02], [1.47, 4.39, 25.61]], "largest_force_eV_per_A": 0.06}, "run_times": ["structure search with the learned potential PET-MAD and D3 (52 atoms): 86 s on 16 vCPUs (AMD EPYC).", "r²SCAN+rVV10 potentials and edges of a bulk crystal in our DFT code (4 atoms): 7 s on 16 vCPUs (AMD EPYC).", "HSE06 band edges of a bulk crystal in our DFT code (4 atoms): 9 s on 16 vCPUs (AMD EPYC).", "r²SCAN+rVV10 relaxation of a slab in our DFT code, 3 runs (16 to 52 atoms): 27 to 917 s each on 16 vCPUs (Intel Xeon).", "r²SCAN+rVV10 single point of a slab in our DFT code, 3 runs (16 to 52 atoms): 20 to 1,102 s each on 16 vCPUs (Intel Xeon)."]}